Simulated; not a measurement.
{"material": "amorphous SiO₂/largely crystalline HfO₂ with an oxide layer of 75% Ta and 25% Sr", "family": "dipole layers between amorphous silica and largely crystalline hafnia", "design": {"dopant": "Ta", "codopant": "Sr", "share": 25}, "added_cations_1e14_per_cm2": {"Sr": 1.81, "Ta": 5.44}, "method": "Learned potentials made this structure. NEP89 quenched the two films, and PET-MAD relaxed them, and then, with every mass set to 25 u, melted the middle of the stack at 5000 K, held it at 3200 K for 4.5 ps, cooled it to 1400 K in 9 ps and then to 100 K, and relaxed it. r²SCAN at 500 eV (PAW, Γ point, dipole correction) then relaxed it for up to 12 steps, towards 0.12 eV/Å. Atoms tagged 0 stayed where the potentials put them, and those tagged 2 moved as one body. The undoped stacks' and crystalline oxides' values were calculated beforehand in the DFT code, with the same PAW files. A threshold shift is the vacuum step of a blank, which is the same stack with a layer of HfO₂, less this stack's.", "check_against_measurements": "This method missed its check: for six elements, differences between mean shifts were 0.32 V off, where 0.25 was allowed and predicting no change gives 0.44. That supports a large change's direction, and not its size. The other quantities are unchecked. Measured with Sr alone, in other stacks: the most negative of five caps of unknown dose (Kirsch et al., Applied Physics Letters, 2008), whose shifts were 0.25 to 0.6 V in size (Sivasubramani et al., VLSI Symposium 2007).", "limits": "There is no silicon channel, gate metal or fixed charge, and the layer was put at the interface by hand. The potentials have no explicit long-range electrostatics. PET-MAD's energies favour large dipoles more than r²SCAN's do, so it probably exaggerates differences between layers. The slab's free faces can set its gap. The melt's height is fixed by an assumed volume for each oxide, which the added thickness mostly repeats.", "note": "This is one small glass. Its step scatters from glass to glass by 0.6 to 1.2 V, depending on the layer, so only the mean of many is a prediction. A state's shares are as the DFT code divides it among the atoms, and another division would give other shares.", "zero_of_the_shifts": "The blank only adds HfO₂ to HfO₂, which should shift nothing, yet its vacuum step lies 0.26 ± 0.05 V from that of the stack with no layer, for an unknown cause. So the zero of these shifts is unsure by about that much, and those from the blank were mostly more negative than the measured ones.", "threshold_shift_of_all_cells_V": {"mean": -0.465, "standard_error": 0.065, "cells": 127, "mean_from_the_stack_with_no_layer": -0.205}, "r2SCAN": {"vacuum_step_hafnia_less_silica_eV": -1.552, "slab_gap_eV": 3.741, "highest_filled_state_shares": {"Si": 0.04, "O": 0.93, "Hf": 0.0, "Ta": 0.01, "Sr": 0.02}, "lowest_empty_state_shares": {"Si": 0.0, "O": 0.36, "Hf": 0.19, "Ta": 0.44, "Sr": 0.0}, "threshold_shift_V": 0.591, "largest_force_left_eV_per_angstrom": 0.116, "dopants": {"Sr": {"effective_coordination_number": 4.24, "oxygen_bond_angstrom": 2.528, "share_of_its_oxygens_on_Si": 0.5, "share_of_its_oxygens_on_Hf": 0.5}, "Ta": {"effective_coordination_number": 5.1, "oxygen_bond_angstrom": 1.937, "share_of_its_oxygens_on_Si": 0.31, "share_of_its_oxygens_on_Hf": 0.5}}, "Si_O_Si_bridges": 43, "oxygens_on_one_Si": 10, "O_O_bonds": 0}, "structure_from_the_learned_potentials": {"cell_angstrom": [10.5, 10.5, 30.0], "elements": "Si O Si O O Si Si O Si O O O O Si O Si O O O O Si O Si O O Si Si Si O O O O Si O O Si O O O Si O O O Si O Si O O O O O O O Si Si O O O O O O O Si Si Si O Si O O Si O O Hf Hf Hf Hf Hf O O O Hf Hf O Hf Hf O O O O O O Hf O O O O O O Hf Hf O Hf O O O O O O Hf O O O Hf O Hf O Hf Hf O O O O O Hf O Hf O O O O O Hf Hf O Hf Hf O O O O O O O O Ta O O Sr O O O Ta O O O O O Ta O Ta Ta O O Ta O Sr O O O", "tags": "1111001010010000000001011110000101010010101000101011001100011111111100112221222221112211211212121111121211121212221211212212121212211221211121221111111111111111111111111", "positions_angstrom": [[7.03, 4.762, 9.254], [4.411, 3.402, 12.388], [3.98, 2.176, 13.405], [0.622, 0.276, 14.602], [0.617, 8.298, 5.952], [5.634, 7.336, 8.632], [5.68, 4.03, 11.667], [6.863, 6.361, 9.082], [9.591, 0.687, 14.137], [8.092, 10.269, 8.028], [0.619, 5.64, 6.087], [5.074, 7.944, 9.972], [3.835, 1.949, 5.461], [0.667, 4.243, 6.917], [4.625, 6.351, 7.806], [8.202, 0.136, 6.434], [4.425, 3.103, 7.703], [7.179, 9.641, 5.622], [0.771, 4.534, 8.516], [8.822, 2.155, 8.662], [4.677, 1.736, 8.541], [5.71, 4.135, 10.026], [8.435, 2.931, 7.295], [2.328, 10.164, 10.245], [6.996, 3.192, 12.154], [2.182, 6.882, 12.083], [3.435, 0.589, 10.999], [1.352, 7.004, 6.548], [7.817, 1.752, 6.311], [5.42, 7.312, 5.46], [9.778, 3.491, 6.595], [10.384, 8.983, 10.311], [3.579, 0.453, 6.104], [9.573, 2.791, 11.681], [2.006, 3.444, 6.485], [4.765, 8.52, 11.425], [9.753, 10.49, 5.953], [1.272, 7.04, 8.181], [3.292, 8.01, 11.775], [5.799, 8.831, 6.026], [4.712, 10.134, 11.358], [2.869, 7.014, 5.999], [3.04, 1.245, 12.431], [7.788, 0.97, 9.076], [6.238, 1.427, 8.865], [0.658, 9.84, 6.449], [8.251, 4.509, 10.266], [2.009, 0.063, 5.895], [10.111, 6.418, 10.098], [0.725, 9.852, 8.058], [8.102, 0.708, 10.62], [8.902, 9.582, 18.78], [3.978, 0.544, 7.682], [3.627, 3.347, 6.307], [10.03, 7.662, 11.147], [0.192, 1.016, 10.166], [5.976, 8.555, 7.619], [4.214, 4.76, 5.708], [7.401, 4.099, 7.818], [0.678, 7.468, 12.276], [8.57, 7.74, 11.833], [3.908, 1.75, 9.969], [8.423, 3.896, 11.76], [0.986, 5.939, 9.379], [9.524, 1.222, 11.267], [5.905, 5.566, 12.187], [0.816, 10.116, 9.655], [8.543, 5.171, 12.758], [4.566, 9.791, 5.544], [4.319, 6.324, 6.204], [9.678, 0.304, 12.558], [2.067, 5.962, 10.658], [6.784, 4.395, 23.008], [9.371, 2.642, 24.107], [4.121, 9.644, 24.1], [2.389, 4.504, 19.162], [9.373, 9.642, 24.104], [8.224, 0.896, 24.532], [5.375, 6.143, 22.524], [2.653, 6.144, 22.719], [1.537, 4.395, 23.011], [5.053, 6.172, 20.326], [1.267, 0.788, 20.824], [10.362, 2.612, 20.379], [9.37, 6.141, 24.106], [5.415, 4.398, 24.483], [1.265, 4.383, 20.881], [3.966, 4.296, 20.438], [0.165, 7.897, 24.473], [1.225, 7.902, 20.827], [3.9, 1.248, 20.073], [1.538, 7.896, 23.003], [6.404, 9.66, 19.072], [8.223, 4.395, 24.535], [7.496, 0.61, 17.076], [0.164, 4.39, 24.481], [3.597, 6.162, 18.823], [7.601, 8.067, 17.045], [2.44, 7.837, 19.113], [7.841, 4.341, 19.026], [2.44, 5.583, 16.071], [6.786, 7.89, 23.005], [10.228, 0.423, 16.947], [2.65, 2.647, 22.723], [1.426, 2.558, 19.007], [9.057, 2.123, 14.472], [2.317, 8.11, 17.007], [0.126, 2.637, 22.525], [5.248, 2.715, 20.441], [7.905, 6.141, 22.713], [5.193, 1.466, 14.178], [5.372, 2.653, 22.523], [6.788, 0.895, 23.005], [2.65, 9.646, 22.711], [10.289, 9.632, 20.439], [5.414, 0.896, 24.472], [7.675, 0.943, 19.096], [5.018, 9.664, 20.416], [8.224, 7.888, 24.532], [6.526, 4.488, 20.741], [7.9, 2.647, 22.718], [2.974, 7.899, 24.53], [6.425, 0.96, 20.876], [4.121, 2.646, 24.109], [1.093, 6.095, 18.918], [1.535, 0.895, 23.005], [9.172, 7.948, 20.706], [2.974, 0.893, 24.53], [6.21, 6.402, 18.632], [0.123, 9.646, 22.519], [5.415, 7.895, 24.476], [7.68, 7.918, 19.227], [6.544, 6.342, 16.515], [2.974, 4.398, 24.54], [4.122, 6.146, 24.109], [10.263, 6.153, 20.435], [5.373, 9.641, 22.516], [6.446, 7.815, 20.871], [8.956, 2.643, 18.804], [9.274, 4.339, 20.601], [0.13, 6.14, 22.526], [3.44, 3.466, 17.654], [0.164, 0.89, 24.479], [7.897, 9.642, 22.722], [3.02, 7.38, 15.336], [1.099, 9.65, 18.879], [7.283, 6.868, 14.624], [5.88, 9.68, 14.537], [3.057, 2.926, 14.556], [2.644, 6.431, 13.592], [2.403, 0.641, 17.128], [7.316, 6.684, 12.813], [5.246, 4.752, 15.721], [2.597, 9.101, 14.756], [4.833, 7.499, 15.681], [10.36, 8.559, 16.206], [8.773, 6.184, 19.008], [8.828, 9.687, 16.683], [3.542, 9.63, 19.01], [2.314, 0.718, 19.02], [1.252, 9.883, 16.134], [9.198, 0.878, 20.577], [7.594, 4.742, 17.012], [3.534, 4.113, 15.942], [8.472, 10.071, 14.791], [7.17, 2.694, 15.616], [5.913, 8.167, 12.533], [3.95, 7.863, 20.624], [6.413, 2.656, 18.827]]}, "structure_after_r2SCAN": {"cell_angstrom": [10.5, 10.5, 30.0], "elements": "Si O Si O O Si Si O Si O O O O Si O Si O O O O Si O Si O O Si Si Si O O O O Si O O Si O O O Si O O O Si O Si O O O O O O O Si Si O O O O O O O Si Si Si O Si O O Si O O Hf Hf Hf Hf Hf O O O Hf Hf O Hf Hf O O O O O O Hf O O O O O O Hf Hf O Hf O O O O O O Hf O O O Hf O Hf O Hf Hf O O O O O Hf O Hf O O O O O Hf Hf O Hf Hf O O O O O O O O Ta O O Sr O O O Ta O O O O O Ta O Ta Ta O O Ta O Sr O O O", "tags": "1111001010010000000001011110000101010010101000101011001100011111111100112221222221112211211212121111121211121212221211212212121212211221211121221111111111111111111111111", "positions_angstrom": [[7.009, 4.753, 9.25], [4.347, 3.322, 12.341], [3.822, 2.1, 13.318], [0.372, -0.049, 14.59], [0.617, 8.298, 5.952], [5.634, 7.336, 8.632], [5.623, 3.958, 11.628], [6.863, 6.361, 9.082], [9.388, 0.444, 14.088], [8.092, 10.269, 8.028], [0.619, 5.64, 6.087], [5.032, 7.917, 9.967], [3.835, 1.949, 5.461], [0.667, 4.243, 6.917], [4.625, 6.351, 7.806], [8.202, 0.136, 6.434], [4.425, 3.103, 7.703], [7.179, 9.641, 5.622], [0.771, 4.534, 8.516], [8.822, 2.155, 8.662], [4.677, 1.736, 8.541], [5.676, 4.108, 9.992], [8.435, 2.931, 7.295], [2.312, 10.067, 10.194], [6.934, 3.113, 12.117], [2.143, 6.813, 12.037], [3.392, 0.517, 10.94], [1.352, 7.004, 6.548], [7.817, 1.752, 6.311], [5.42, 7.312, 5.46], [9.778, 3.491, 6.595], [10.333, 8.939, 10.284], [3.579, 0.453, 6.104], [9.532, 2.723, 11.709], [2.006, 3.444, 6.485], [4.733, 8.47, 11.429], [9.753, 10.49, 5.953], [1.272, 7.04, 8.181], [3.278, 7.94, 11.827], [5.799, 8.831, 6.026], [4.666, 10.084, 11.36], [2.869, 7.014, 5.999], [2.907, 1.17, 12.338], [7.788, 0.97, 9.076], [6.238, 1.427, 8.865], [0.658, 9.84, 6.449], [8.215, 4.456, 10.27], [2.009, 0.063, 5.895], [10.084, 6.382, 10.079], [0.725, 9.852, 8.058], [8.073, 0.688, 10.611], [8.457, 9.346, 18.655], [3.978, 0.544, 7.682], [3.627, 3.347, 6.307], [9.988, 7.623, 11.132], [0.185, 0.968, 10.19], [5.976, 8.555, 7.619], [4.214, 4.76, 5.708], [7.401, 4.099, 7.818], [0.659, 7.435, 12.24], [8.539, 7.663, 11.841], [3.892, 1.706, 9.959], [8.373, 3.821, 11.755], [0.966, 5.933, 9.359], [9.497, 1.16, 11.271], [5.853, 5.491, 12.156], [0.785, 10.067, 9.651], [8.481, 5.09, 12.758], [4.566, 9.791, 5.544], [4.319, 6.324, 6.204], [9.596, 0.168, 12.506], [2.054, 5.93, 10.617], [6.261, 4.155, 22.868], [8.848, 2.402, 23.967], [3.598, 9.404, 23.959], [1.931, 4.254, 19.033], [8.85, 9.401, 23.964], [7.701, 0.655, 24.392], [4.852, 5.902, 22.384], [2.13, 5.904, 22.579], [1.014, 4.155, 22.871], [4.591, 5.913, 20.187], [0.77, 0.54, 20.683], [9.869, 2.37, 20.228], [8.847, 5.9, 23.966], [4.892, 4.157, 24.343], [0.764, 4.142, 20.738], [3.48, 4.049, 20.325], [-0.358, 7.657, 24.333], [0.737, 7.671, 20.696], [3.418, 1.044, 19.953], [1.014, 7.655, 22.863], [5.94, 9.414, 18.907], [7.7, 4.155, 24.395], [7.077, 0.339, 16.898], [-0.359, 4.15, 24.34], [3.156, 5.908, 18.703], [7.21, 7.842, 16.963], [2.001, 7.583, 19.023], [7.378, 4.103, 18.897], [2.122, 5.371, 15.974], [6.263, 7.65, 22.864], [9.854, 0.154, 16.872], [2.127, 2.407, 22.583], [0.946, 2.32, 18.878], [8.89, 1.886, 14.441], [1.966, 7.867, 16.935], [-0.397, 2.397, 22.385], [4.779, 2.482, 20.298], [7.382, 5.9, 22.573], [4.992, 1.37, 14.139], [4.848, 2.413, 22.383], [6.264, 0.654, 22.865], [2.127, 9.405, 22.571], [9.824, 9.391, 20.285], [4.89, 0.656, 24.332], [7.199, 0.698, 18.933], [4.578, 9.402, 20.283], [7.701, 7.647, 24.392], [6.038, 4.244, 20.614], [7.377, 2.406, 22.578], [2.451, 7.658, 24.39], [5.935, 0.709, 20.724], [3.598, 2.406, 23.969], [0.651, 5.857, 18.795], [1.012, 0.654, 22.865], [8.697, 7.715, 20.582], [2.451, 0.653, 24.39], [5.797, 6.114, 18.504], [-0.4, 9.406, 22.379], [4.892, 7.655, 24.336], [7.232, 7.682, 19.106], [6.221, 6.099, 16.403], [2.45, 4.158, 24.4], [3.599, 5.905, 23.969], [9.799, 5.908, 20.292], [4.85, 9.4, 22.376], [5.958, 7.59, 20.725], [8.494, 2.395, 18.646], [8.78, 4.091, 20.462], [-0.393, 5.9, 22.386], [3.038, 3.208, 17.581], [-0.359, 0.65, 24.339], [7.374, 9.402, 22.582], [2.769, 7.15, 15.26], [0.662, 9.396, 18.715], [7.111, 6.641, 14.614], [5.58, 9.582, 14.6], [2.804, 2.784, 14.415], [2.55, 6.235, 13.51], [2.036, 0.423, 17.043], [7.253, 6.605, 12.8], [4.906, 4.542, 15.673], [2.322, 8.868, 14.741], [4.572, 7.313, 15.629], [9.978, 8.268, 16.156], [8.333, 5.948, 18.88], [8.473, 9.423, 16.568], [3.08, 9.394, 18.944], [1.862, 0.498, 18.916], [0.913, 9.567, 16.15], [8.707, 0.634, 20.428], [7.26, 4.492, 16.888], [3.204, 3.891, 15.879], [8.223, 9.832, 14.658], [6.953, 2.487, 15.47], [5.869, 8.107, 12.54], [3.482, 7.599, 20.512], [5.954, 2.417, 18.684]]}, "run_times": ["melt and quench of 2 cells with the learned potential PET-MAD, 64 runs (169 atoms): 2,132 to 3,980 s each on 4 vCPUs (AMD EPYC, Intel Xeon).", "r²SCAN relaxation, 128 runs (169 atoms): 130 to 752 s each on 16 vCPUs (AMD EPYC, Intel Xeon).", "HSE06 single point, 4 runs (169 atoms): 419 to 652 s each on 16 vCPUs (AMD EPYC)."]}